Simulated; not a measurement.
{"formula": "BaSr2In2O6", "space_group": "I4/mmm", "property": "Bader charges", "method": {"name": "r²SCAN, with Bader's analysis of the density", "program": "our DFT code", "known_error": "In our tests on over 100 crystals, our DFT code's and VASP's mean charges of an element differed by 0.01 e in the median, and by about 0.3 e at most, in perchlorates, where our DFT code's match a calculation with all the electrons."}, "notes": ["Sites are numbered by element in the order of the structure's list, and are given only where an element's atoms differ by 0.05 e or more.", "A Bader charge is not an oxidation state: in a salt it's usually smaller, and in an alloy it also counts how the atoms share the space.", "Our own script averages the atoms' charges, and gives any maximum of the density on a bond between two like atoms of a non-metal or metalloid to those atoms.", "The remaining notes are on the crystal's structure and ground state.", "Another structure of this formula, one from the Materials Project in space group I4mm, lies 40 meV per atom below the crystal.", "The gap of an oxide of Zn, Cd, In or tetravalent Sn in r²SCAN is often half the real one."], "values": {"mean_charges_e": {"Ba": 1.55, "Sr": 1.61, "In": 1.83, "O": -1.41}, "charges_of_unlike_sites_e": {"O1": -1.45, "O2": -1.39}, "mean_basin_volumes_Å3": {"Ba": 23.1, "Sr": 18.1, "In": 13.2, "O": 15.9}}, "structure": {"cell": {"a": 4.158, "c": 20.991}, "sites": [["Ba", "2a", 0, 0, 0], ["Sr", "4e", 0, 0, 0.1842], ["In", "4e", 0, 0, 0.3939], ["O", "4e", 0, 0, 0.2962], ["O", "8g", 0, 0.5, 0.0875]], "relaxed_in": "r²SCAN", "starting_structure": "a calculated one from the Open Quantum Materials Database"}, "ground_state": {"method": "r²SCAN", "program": "our DFT code", "energy_above_hull_meV_per_atom": 86, "magnetic_order": "none"}, "run_times": {"this_property": ["Our DFT code, r²SCAN single point with Bader charges (11 atoms, 243 k-points): 11 s on 4 vCPUs (AMD EPYC)."]}}